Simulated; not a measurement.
{"formula": "SiPN3", "space_group": "P2_1", "property": "piezoelectric response", "method": {"name": "r²SCAN, from the Berry phases and stresses of strained cells, the Born charges and the vibrations at Γ, at 0 K", "program": "dft", "known_error": "In our tests of r²SCAN on three crystals like wurtzite, d₃₃ was 2 to 20% from the measured one, and a soft crystal's coefficients, or those whose electrons' and atoms' parts largely cancel, can be much further off."}, "notes": ["The coefficients are the independent ones of one domain, in Voigt's notation, with x along a and y in the plane of a and b. e is for a held strain, and d for a free crystal. Both change sign in the inverted crystal.", "The remaining notes are on the crystal's structure and ground state.", "The gap in r²SCAN is typically 20 to 30% too narrow, by our tests."], "caution": "Some of these results are doubtful; see the notes after them.", "values": {"largest_longitudinal_e_C_per_m2": 0.43, "largest_longitudinal_d_pC_per_N": 2.1, "largest_shear_d_pC_per_N": 4.4, "size_of_hydrostatic_d_pC_per_N": 0.9, "largest_longitudinal_g_mV_m_per_N": 30.6, "largest_thickness_coupling_k2_percent": 0.9, "largest_shear_thickness_coupling_k2_percent": 2.2, "largest_clamped_film_e31f_C_per_m2": 0.42, "largest_harvesting_figure_GPa": 2.5, "e_C_per_m2": {"e14": -0.07, "e16": 0.09, "e21": -0.03, "e22": -0.07, "e23": -0.43, "e25": 0.01, "e34": -0.32, "e36": -0.11}, "d_pC_per_N": {"d14": -0.9, "d16": 0.5, "d21": 0.2, "d22": 0.0, "d23": -1.1, "d25": 0.1, "d34": -4.3, "d36": -0.9}, "elastic_constants_GPa": {"C11": 257, "C12": 30.2, "C13": 77.1, "C22": 371, "C23": 52.6, "C33": 406, "C44": 76.5, "C55": 90.6, "C66": 154, "C15": 3.4, "C25": -2.4, "C35": -1.1, "C46": -6.1}}, "structure": {"cell": {"a": 5.252, "b": 4.674, "c": 5.253, "beta": 119.66}, "sites": [["Si", "2a", 0.1746, 0, 0.1754], ["P", "2a", 0.4921, 0.4924, 0.1643], ["N", "2a", 0.1667, 0.3537, 0.0698], ["N", "2a", 0.273, 0.9318, 0.5176], ["N", "2a", 0.4145, 0.8385, 0.0685]], "relaxed_in": "r²SCAN", "starting_structure": "a calculated one from the Materials Project"}, "ground_state": {"method": "r²SCAN", "program": "dft", "energy_above_hull_meV_per_atom": 10, "magnetic_order": "none"}, "notes_on_the_results": {"notes": ["The longitudinal e is largest in size along (x, y, z) = (0.11, 0.60, 0.80), at −0.43 C/m². Of that, +0.13 comes from the electrons with the atoms held, and −0.56 from the atoms' shifts.", "A plate's most nearly longitudinal thickness vibration has a coupling k² of up to 0.9%, with the plate's normal along (x, y, z) = (0.13, 0.65, 0.74). Along it, the static permittivity with the cell held is 7.7, and the stiffness against stretching is 298 GPa. A shear thickness vibration's k² is up to 2.2%, with the normal along (x, y, z) = (0.18, 0.00, 0.98). Its motion is along (x, y, z) = (0.00, 1.00, 0.00), with an e of 0.34 C/m² in size and a stiffness at zero field of 76.8 GPa. The static permittivity along that normal is 7.5.", "In a film that its substrate holds in the plane, the transverse coefficient e₃₁,f, which is the charge on its faces for a stretch in the plane, is up to 0.42 C/m² in size, with the film's normal along b. With that normal, e₃₁,f is −0.42 C/m² for a stretch along (x, y, z) = (−0.03, 0.00, 1.00), against −0.02 for one across that. Of the −0.42, +0.20 comes from the electrons with the atoms held, and −0.62 from the atoms' shifts, to which the vibration at 904 cm⁻¹ (73% N and 21% Si, by kinetic energy) gives −0.56. The harvesting figure e₃₁,f²/ε is up to 2.5 GPa, with the normal along b, where the film's relative permittivity is 7.9.", "In size, the largest longitudinal d is 2.1 pC/N, along (x, y, z) = (0.11, 0.58, 0.81). The largest voltage coefficient g of a plate with electrodes on its faces, which is d over the free crystal's permittivity, both along its normal, is 30.6 mV m/N, along (x, y, z) = (0.12, 0.57, 0.81). The largest shear coefficient of any cut is 4.4 pC/N in size, with the field along (x, y, z) = (0.18, 0.00, 0.98), and the shear in a plane that contains the field. The hydrostatic coefficient, which is the polarisation that an equal pressure on all sides gives, is 0.9 pC/N in size. For a field along the polar axis, in whichever sense gives the larger result, the least of the three principal strain coefficients is −0.2 pC/N. That is no further from zero than its error of 0.8 pC/N, so its sign isn't settled."]}, "run_times": {"this_property": ["r²SCAN DFPT Γ-point phonons, permittivity and Born charges with their ground state (10 atoms, 96 k-points, further k-points of its own for the field's response): 18 s on 16 vCPUs (Intel Xeon).", "r²SCAN single point with Berry-phase polarisation, 9 runs (10 atoms, 150 k-points): 9 to 14 s each on 4 vCPUs (AMD EPYC), summing to 1.7 min.", "Together these used 12 vCPU-minutes."]}}